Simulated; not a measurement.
{"formula": "SrLaAgZn", "space_group": "F-43m", "property": "Bader charges", "method": {"name": "r²SCAN, with Bader's analysis of the density", "program": "our DFT code", "known_error": "In our tests on over 100 crystals, our DFT code's and VASP's mean charges of an element differed by 0.01 e in the median, and by about 0.3 e at most, in perchlorates, where our DFT code's match a calculation with all the electrons."}, "notes": ["A Bader charge is not an oxidation state: in a salt it's usually smaller, and in an alloy it also counts how the atoms share the space.", "Our own script averages the atoms' charges, and gives any maximum of the density on a bond between two like atoms of a non-metal or metalloid to those atoms.", "Electrons between the atoms, as in an electride, count as an atom's unless the density has a maximum there."], "structure": {"cell": {"a": 7.648}, "sites": [["Sr", "4a", 0, 0, 0], ["La", "4b", 0.5, 0.5, 0.5], ["Ag", "4c", 0.25, 0.25, 0.25], ["Zn", "4d", 0.75, 0.75, 0.75]], "relaxed_in": "r²SCAN", "starting_structure": "a calculated one from the Alexandria database"}, "values": {"mean_charges_e": {"Sr": 1.26, "La": 1.23, "Ag": -1.35, "Zn": -1.15}, "mean_basin_volumes_Å3": {"Sr": 20.2, "La": 26.9, "Ag": 33.7, "Zn": 31.0}}, "ground_state": {"method": "r²SCAN", "program": "our DFT code", "energy_above_hull_meV_per_atom": 72, "magnetic_order": "none"}, "run_times": {"this_property": ["Our DFT code, r²SCAN single point with Bader charges (4 atoms, 12×12×12 k-mesh): 20 s on 4 vCPUs (Intel Xeon)."]}}